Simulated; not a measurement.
{"formula": "CaCO3", "space_group": "R-3c", "property": "the electronic and static permittivities, Born charges and optical vibrations at Γ", "method": {"name": "the dielectric response, starting from the crystal as relaxed in revPBE", "program": "our DFT code", "run_in": "revPBE", "as_run": ["Our DFT code calculated the response to a field and the vibrations at Γ by perturbation theory in revPBE, for the relaxed crystal."], "by_quantity": ["birefringence: revPBE, of the electrons alone, at long wavelengths; in size", "refractive index: revPBE, of the electrons alone, at long wavelengths"], "in_general": "Perturbation theory gives the electronic permittivity and, except in most magnets, the Born charges. Where it can't take the ground state's functional, another stands in. Harmonic vibrations give the ions' part. Against measurements, r²SCAN's electronic permittivity was typically 5% off (HSE06's 2%), at worst 31% high or 66% low, and the top frequency 3%. Across 120 crystals, r²SCAN's static permittivity was typically 4% off below 20, and 21% above. Our DFT code gives the electrons' response and force constants. A repeat uses VASP. Our own scripts take slopes where runs give only forces or Berry phases, impose symmetry and sum rules, find the modes, and apply Gonze and Lee's formulas."}, "notes": ["Our DFT code calculated the response to a field and the vibrations at Γ by perturbation theory in revPBE, for the relaxed crystal."], "values": {"electronic_permittivity": 2.66, "static_permittivity": 8.8, "refractive_index": 1.632, "birefringence": 0.182, "lowest_optical_vibration_at_Γ_in_cm⁻¹": 119, "highest_vibration_at_Γ_without_the_longitudinal_shift_in_cm⁻¹": 1379, "highest_vibration_at_Γ_with_the_longitudinal_shift_in_cm⁻¹": 1491}, "structure": {"cell": {"a": 5.084, "c": 17.603}, "sites": [["Ca", "6b", 0, 0, 0], ["C", "6a", 0, 0, 0.25], ["O", "18e", 0.2558, 0, 0.25]], "relaxed_in": "revPBE", "starting_structure": "a measured one from the Crystallography Open Database"}, "notes_on_the_results": {"notes": ["Electronic permittivity ε∞, with the ions held: 2.86 in the plane of a and b and 2.27 along c, with a mean of 2.66. Well below the gap and above the vibrations, the mean gives a refractive index of 1.632, and the birefringence is 0.182, with the lower index for a field along c.", "Born charges in e, as means over directions: Ca +2.50, C +2.19 (principal values +0.21, +3.19 and +3.19), O −1.56 (principal values −2.60, −1.32 and −0.77).", "Static permittivity, with the ions free and the cell held: 9.43 in the plane of a and b and 7.52 along c, with a mean of 8.79. Of the 6.13 that the ions add to the mean, 1.91 comes from the vibration at 245 cm⁻¹ (kinetic energy 53% O and 42% Ca), 1.31 from that at 119 cm⁻¹ (71% O and 28% Ca) and 0.96 from that at 119 cm⁻¹ (76% O and 22% Ca). The polar vibrations' mean frequency, weighted by what each adds and taken over inverse squares, is 165 cm⁻¹.", "Optical vibrations at Γ, without the longitudinal shift, run from 119 to 1379 cm⁻¹, and number 27. The lowest one's kinetic energy is 76% O and 22% Ca, and the highest one's 74% C and 26% O. With the field that a long polar wave brings, the highest frequency in any direction is 1491 cm⁻¹."]}, "run_times": {"this_calculation": ["Our DFT code, revPBE DFPT Γ-point phonons, permittivity and Born charges with their ground state (10 atoms, 108 k-points): 17 s on 16 vCPUs (AMD EPYC)."]}}